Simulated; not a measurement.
{"formula": "YPd2Al", "space_group": "R-3m", "property": "electric field gradients and quadrupole couplings", "method": {"name": "r²SCAN", "program": "our DFT code", "known_error": "In our tests on 74 crystals, 83 quadrupole couplings of various elements lay typically 10% from the measured ones, and within 25% four times in five, though small ones can be far off."}, "notes": ["The gradients are for atoms at rest. Vzz is the tensor's principal value of largest size. A coupling is the size of eQVzz/h, for the isotope's tabulated quadrupole moment Q (Stone, IAEA, INDC(NDS)-0833, 2021).", "The gradient at Pd is what is left of large parts that cancel. In our repeats of gradients over 0.3 × 10²¹ V/m² that passed our other checks, our DFT code's and VASP's sizes differed by over a quarter at 3 of 36 sites of Pd and 12 of 55 of Pt."], "caution": "Some of these results are doubtful; see the notes after them.", "structure": {"cell": {"a": 4.38, "c": 13.603}, "sites": [["Y", "3a", 0, 0, 0], ["Pd", "6c", 0, 0, 0.2139], ["Al", "3b", 0, 0, 0.5]], "relaxed_in": "r²SCAN", "starting_structure": "a calculated one from the Alexandria database"}, "values": {"sites": {"Y": {"Vzz_1e21_V_per_m2": -6.93, "asymmetry": 0.0}, "Pd": {"Vzz_1e21_V_per_m2": 8.85, "asymmetry": 0.0, "isotope": "105Pd", "quadrupole_coupling_size_MHz": 141, "highest_NQR_line_MHz": 42.4}, "Al": {"Vzz_1e21_V_per_m2": 3.64, "asymmetry": 0.0, "Vzz_axis": "along c", "isotope": "27Al", "quadrupole_coupling_size_MHz": 12.9, "highest_NQR_line_MHz": 3.87}}}, "ground_state": {"method": "r²SCAN", "program": "our DFT code", "energy_above_hull_meV_per_atom": 43, "magnetic_order": "none"}, "notes_on_the_results": {"notes": ["By Löwdin's projections, Al's p orbital along the axis of Vzz holds 0.70 electrons, and the two across it 0.83 each on average. These counts move charge from anions to cations, so they compare only between sites with like neighbours, and to about 0.03 electron. In our tests an imbalance of under 0.2 electron followed the gradient poorly.", "At Y and Pd, a coarser mesh of k-points may change the gradient by up to a quarter, or by 0.04 × 10²¹ V/m² where it is small.", "The remaining notes are on the crystal's structure and ground state.", "The crystal lies 43 meV per atom above another structure of this formula, one from the Materials Project in space group P6_3/mmc."]}, "run_times": {"this_property": ["Our DFT code, r²SCAN single point with electric field gradients (4 atoms, 16,000 k-points): 23 s on 16 vCPUs (Intel Xeon).", "Our DFT code, r²SCAN single point with electric field gradients (4 atoms, 5,400 k-points): 18 s on 4 vCPUs (Intel Xeon).", "Our DFT code, r²SCAN single point (4 atoms, 2,700 k-points): 17 s on 4 vCPUs (Intel Xeon).", "Together these used 8.5 vCPU-minutes."]}}